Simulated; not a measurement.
{"formula": "Ti3Ir", "space_group": "Pm-3n", "property": "relaxed structure and ground state", "method": {"name": "AM05", "program": "VASP 6.6.1", "in_general": "The crystal is relaxed with density functional theory in VASP, a plane-wave PAW code, using AM05, a GGA functional, with spin. DFT starts from a learned potential's guess (PET-MAD or PET-OMat) where that lies near the starting structure, and from the starting structure too where the guess goes far. A few collinear magnetic orders are tried wherever a moment survives, and the relaxation keeps the starting symmetry unless such an order lowers it. All this is at 0 K, for perfectly ordered crystals, without zero-point energy, spin–orbit coupling, a Hubbard U or long-range dispersion forces. VASP gives the energies, forces and stresses, and our own optimiser moves the atoms and the cell, with the stress corrected for the finite cutoff."}, "values": {"volume_Å3_per_atom": 15.16, "density_g_per_cm3": 9.19, "formation_energy_eV_per_atom": -0.559, "band_gap_eV": 0.0, "magnetic_order": "none"}, "structure": {"cell": {"a": 4.95}, "sites": [["Ti", "6c", 0.25, 0, 0.5], ["Ir", "2a", 0, 0, 0]], "relaxed_in": "AM05", "starting_structure": "a measured one from the Crystallography Open Database", "before_relaxation": {"space_group": "Pm-3n", "cell": {"a": 5.009}, "sites": [["Ti", "6c", 0.25, 0, 0.5], ["Ir", "2a", 0, 0, 0]]}}, "measured": ["Measured at an unlisted temperature: a = 5.009 Å (Eremenko et al., Soviet Powder Metallurgy and Metal Ceramics 5, 487, 1966; COD 1537950). The relaxed volume is 3.5% smaller."], "notes_on_the_results": {"notes": ["Relaxed Ti₃Ir: space group Pm-3n, 8 atoms in the primitive cell, 15.16 Å³ per atom, 9.19 g/cm³", "Neighbours: Ti has 10 Ti (2 at 2.48 and 8 at 3.03 Å) and 4 Ir at 2.77 Å. Ir has 12 Ti at 2.77 Å [icosahedron].", "Formation energy: −0.559 eV per atom, from ω-Ti (space group P6/mmm; AM05 puts this form 16 meV per atom lower than hcp Ti) and fcc Ir (space group Fm-3m).", "Magnetism: no moments. No lower state came from starting with parallel or opposed spins.", "Band gap (AM05): none, so it is a metal. The density of states at the Fermi level, averaged over about 0.1 eV, is 1.45 per eV per atom."]}, "run_times": {"this_calculation": ["VASP, AM05 single point, 8 runs (8 atoms): from 27 s (256 k-points, light settings) to 73 s (256 k-points, spin-polarised, light settings) on 16 vCPUs, summing to 7.0 min.", "VASP, AM05 single point (16 atoms, 128 k-points, spin-polarised, light settings): 3.5 min on 32 vCPUs (AMD EPYC).", "The learned potential PET-OMat, finite-difference Hessian to precondition DFT's relaxation (8 atoms): 7 s on 4 vCPUs (AMD EPYC).", "VASP, AM05 relaxation (8 atoms, 256 k-points, 3 steps): 89 s on 16 vCPUs (AMD EPYC).", "VASP, AM05 single point with band energies (8 atoms, 500 k-points, bands at 44 k-points): 79 s on 16 vCPUs (AMD EPYC).", "Together these used 4.5 vCPU-hours."]}}